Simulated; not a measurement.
{"formula": "Rb2Li2PdO4", "space_group": "C2/m", "property": "Bader charges", "method": {"name": "r²SCAN, with Bader's analysis of the density", "program": "our DFT code", "known_error": "In our tests on over 100 crystals, our DFT code's and VASP's mean charges of an element differed by 0.01 e in the median, and by about 0.3 e at most, in perchlorates, where our DFT code's match a calculation with all the electrons."}, "notes": ["Sites are numbered by element in the order of the structure's list, and are given only where an element's atoms differ by 0.05 e or more.", "A Bader charge is not an oxidation state: in a salt it's usually smaller, and in an alloy it also counts how the atoms share the space.", "Our own script averages the atoms' charges, and gives any maximum of the density on a bond between two like atoms of a non-metal or metalloid to those atoms.", "The remaining notes are on the crystal's structure and ground state.", "In our tests on compounds of Rh, Ir, Pd, Pt or Au with oxygen or a halogen, the gap in r²SCAN was typically 30 to 50% narrower than HSE06's, which may itself be too wide."], "values": {"mean_charges_e": {"Rb": 0.82, "Li": 0.87, "Pd": 1.34, "O": -1.18}, "charges_of_unlike_sites_e": {"O1": -1.32, "O2": -1.04}, "mean_basin_volumes_Å3": {"Rb": 21.2, "Li": 2.7, "Pd": 11.9, "O": 14.1}}, "structure": {"cell": {"a": 12.049, "b": 3.283, "c": 6.175, "beta": 108.02}, "sites": [["Rb", "4i", 0.1386, 0, 0.557], ["Li", "4i", 0.3236, 0, 1.0004], ["Pd", "2a", 0, 0, 0], ["O", "4i", 0.1809, 0, 0.1338], ["O", "4i", 0.4836, 0, 0.1957]], "relaxed_in": "r²SCAN", "starting_structure": "a calculated one from the Alexandria database"}, "ground_state": {"method": "r²SCAN", "program": "our DFT code", "energy_above_hull_meV_per_atom": 4, "magnetic_order": "none"}, "run_times": {"this_property": ["Our DFT code, r²SCAN single point with Bader charges (9 atoms, 384 k-points): 22 s on 4 vCPUs (Intel Xeon)."]}}